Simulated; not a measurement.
{"formula": "PdAlO2", "space_group": "R-3m", "property": "plasma frequency and Fermi velocity", "method": {"name": "r²SCAN", "program": "The DFT code and BoltzTraP2 26.3.1", "known_error": "In our tests on 28 metals, its plasma frequencies missed the measured ones by 13% in the median and were mostly too high, most of all in the magnets Fe and FeSn, at 1.7 and 2.6 times the measured."}, "notes": ["BoltzTraP2 interpolated the bands from 564 irreducible k-points. The sums over the Fermi surface are at 300 K, without spin–orbit coupling. The plasma frequency is Drude's, unscreened. All electrons are taken to have one mean free path λ, which isn't calculated. Correlations that make electrons heavier are left out."], "values": {"plasma_frequency_eV": 4.04, "rms_fermi_velocity_1e5_m_per_s": 7.69, "resistivity_times_mean_free_path_1e-16_ohm_m2": 23.2, "lowest_plasma_frequency_eV": 1.08, "highest_plasma_frequency_eV": 4.88, "resistivity_times_mean_free_path_along_best_axis_1e-16_ohm_m2": 15.9, "resistivity_times_mean_free_path_along_worst_axis_1e-16_ohm_m2": 326}, "structure": {"cell": {"a": 2.83, "c": 17.925}, "sites": [["Pd", "3a", 0, 0, 0], ["Al", "3b", 0, 0, 0.5], ["O", "6c", 0, 0, 0.1131]], "relaxed_in": "r²SCAN", "starting_structure": "a calculated one from the Alexandria database"}, "ground_state": {"method": "r²SCAN", "program": "dft", "energy_above_hull_meV_per_atom": 0, "magnetic_order": "none"}, "notes_on_the_results": {"notes": ["The plasma frequency is 4.88 eV in the ab plane and 1.08 along c, with a root mean square of 4.04. On their own k-mesh, these sums have 0.11 states per eV and atom at the Fermi level.", "The resistivity times λ is 15.9 × 10⁻¹⁶ Ω m² in the ab plane and 326 along c, with a harmonic mean of 23.2."]}, "run_times": {"this_property": ["r²SCAN single point with band energies, 3 runs (4 atoms, 1,323 k-points): from 10 s (bands at 213 k-points) to 14 s (bands at 564 k-points) on 4 vCPUs (AMD EPYC), summing to 36 s.", "BoltzTraP2, band interpolation and Boltzmann transport, 2 runs (4 atoms, 2 bands): 9 s (213 irreducible k-points) and 10 s (564 irreducible k-points) on 4 vCPUs (AMD EPYC).", "Together these used 3.7 vCPU-minutes."]}}